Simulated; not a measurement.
{"what": "the Al 2p and O 1s XPS lines at a defect", "defect": "a vacancy of O", "place": "1.8 Å into the amorphous Al₂O₃ from interface 2, the C face, (000-1), of 4H-SiC under Al₂O₃", "stack": "Al₂O₃ on 4H-SiC(0001)", "series": ["XPS lines: the O vacancy in a stack of Al₂O₃ on 4H-SiC(0001), by its depth at interface 2, the C face, (000-1), of 4H-SiC under Al₂O₃"], "model": "The clean cell has 285 atoms and is 11.1 × 11.1 Å in the plane. It repeats 12 Å of 4H-SiC and 12 Å of amorphous Al₂O₃, with no vacuum. The cell is a periodic stack of 12 Å of 4H-SiC(0001), at its own r²SCAN lattice in the plane, and 12 Å of amorphous Al₂O₃, of about 3.1 g/cm³. The channel's two faces have 13 Si–O, 7 C–Al, 6 C–O, 2 C–H and 2 Si–H bonds. The film has just enough oxygen to close every shell. The learned potentials NEP89 and PET-MAD melted the film and cooled it over about 90 ps, with restraints that kept the faces' chosen bonds, the layers and a small dipole, and kept it from crystallising. It was chosen from several such quenches for a clean gap and a weak field in the channel, in r²SCAN. r²SCAN made and undid 12 defects in it, to let it settle, and relaxed its atoms and its period. A real interface has many local structures, and this is only one model. The disorder of so small a cell leaves a built-in field of about 0.9 V/nm in the film, in HSE06, which shifts its levels with depth.", "method": "XPS binding energies by ΔSCF in VASP 6.6.1, with plane waves to 420 eV and PAW potentials, in the screened hybrid HSE06, the meta-GGA r²SCAN and the GGA PBEsol, each self-consistent. A binding energy is the total energy with one core electron taken from one atom, less the ground state's, with the atoms held. The valence electrons relax about the hole. The hole is spherical and has no spin, and the other core electrons are frozen, so there are no multiplets, spin–orbit splittings, satellites or widths. The structures were relaxed beforehand in our DFT code's HSE06. The runs have the one k-point (¼, ¼, ¼). The electron leaves the cell, and the hole's periodic images are removed by this study's own solution of Komsa and Pasquarello's model, with the layers' calculated optical permittivities. That leaves a lone hole at its nearest interface, with the thick layer on each side going on for ever, and with any layer of under 8.5 Å between them as it is. No layer has free carriers. The defect has the lowest form that a search found near its site, from starts that were built by rule or proposed by learned potentials. It's named as it was built, and its bonds show what it became. Only a few of the added and near atoms have a hole. Most near ones were picked for a bond to an added atom or for the largest change of their potential in our DFT code, so they aren't typical. Each charge has the spin that a search for lower electronic states found in our DFT code, and keeps it with the hole. Of the charges that stayed at the defect, those given are up to three that HSE06 has lowest as the Fermi level crosses the gap of 4H-SiC, with the one at its top, and the neutral one of a bare O vacancy. None under −4 was tried, and those over +4 only for some impurities and added protons. The defect's own images are removed by that model too, with static permittivities, and its cell is lined up with the clean stack at the far atoms. The PAW files are Al_GW, C, H, O and Si_GW. VASP's warning from BRMIX comes once, as a charged cell's run starts from neutral atoms' densities, and is harmless there. Where mixing didn't settle, a run went on by direct minimisation, and any error from FEXCP is that first try's.", "known_errors": "Against measurements, this study's HSE06 values (r²SCAN's at metals) were off on average by 0.32 eV (28.4%) in 55 shifts of atoms at interfaces or defects (with the right sign in 50 of the 51 of 0.3 eV or more), 0.33 eV (12.1%) in 16 shifts between layers (with the right sign in 16 of the 16 of 0.3 eV or more) and 0.42 eV (42% of a typical shift of 1 eV) in 38 lines counted from another element's or from a metal's Fermi level. Our marks are 25% with nine right signs in ten for each of the first two groups, and 0.5 eV for the third. By those, the first misses. Without GeO₂'s values, whose miss led us to change Ge's PAW file, the first group was 0.29 eV (26.6%) off, and the first misses. 49 more measured values have no calculated one. A measured peak's assignment to a bonding is itself often inferred, and some were measured on another shell, as Ga's and Ge's 3d. Of the shifts in the first two groups, O's 12 were 0.50 eV (32.1%) off. As a test of the frozen core, HSE06's shifts between gas molecules were set against all-electron ΔSCF in PySCF: Al 2p was, on average over 2 shifts, 0.15 eV (12%) off; O 1s was, on average over 15 shifts, 0.02 eV (1%) off. In r²SCAN, a cell of twice the area moved six shifts in three clean stacks by up to 0.04 eV (4% of a shift of 1 eV), and a 4 × 4 mesh of k-points by up to 0.01. A shift between two layers includes this model's interface dipole. Its error can only be judged from the band offsets, which have the functional's own error too. In our DFT code's HSE06 its barrier for holes from 4H-SiC into amorphous Al₂O₃, at its (0001) face, is 0.25 eV (14%) under one laboratory's measurement. Over this study's defects the size checks average 0.02, 0.03 and 0.07 eV at charges 0, ±1 and ±2 (about 9, 3 and 6% of the initial-state changes), though far-reaching forms have none. At ±3 and ±4, where few have one, the correction for the defect's images averages 0.4 eV (25%). No higher charge has one, so those are the least sure. ", "notes": ["With the defect in charge +2, Al246 lies 1.5 Å from its own site in the clean stack; 5 bonds beyond the defect's own atoms have formed or broken, so the changes include a rearrangement of the stack.", "The Fermi levels given are this cell's. With the changes of HSE06's energies in a cell of twice the area, another charge is the lowest over 12% of the gap. In that cell charge +2 relaxed to other bonds, which is part of the change.", "An unpaired electron splits the lines of the atoms that it lies on, and the values are of the mean."], "conventions": "A shift is positive where the binding energy is higher, and counts from a layer's mean line in the clean stack: Al 2p and O 1s from that of the amorphous Al₂O₃. A mean line is that of the layer's regular inner atoms, with their mean initial state and the mean screening of up to three of them. A shift's initial-state part is that of the core's Kohn–Sham level in the ground state, and its final-state part is the rest, which comes from how the hole is screened. Each binding energy is calculated as a difference from the same line in a gas, and put on an absolute scale by the measured Al 2p at 79.33 eV in Al(C₅H₇O₂)₃ (as given in Schaaf, Lawrence Berkeley Laboratory preprint LBL-4176, 1975, on an old scale that is probably about 0.2 eV low) and O 1s at 539.9 eV in H₂O (as given in Huang, J. Chem. Theory Comput., 20, 7990, 2024). A shift uses no measured value. The valence edge of 4H-SiC is its bulk's, at the layer's middle in the clean stack, in each functional's own bands, and a crystal's includes spin–orbit coupling. Its distance from this cell's last filled level is our DFT code's, with r²SCAN's for PBEsol. A measurement from the Fermi level is higher by that level's height over the edge. An IAO charge is an atom's charge in our DFT code's intrinsic atomic orbitals, in HSE06, without the hole. Atoms keep their numbers in the clean stack. A depth counts from the plane that divides two layers, which an interface's own atoms can lie on either side of. Interface 1 is the Si face, (0001), of 4H-SiC under Al₂O₃. Interface 2 is the C face, (000-1), of 4H-SiC under Al₂O₃. Added atoms follow the last. A change is an atom's binding energy with the defect, less its own in the clean stack. Places in Å count from the defect's centre, with z across the layers. A size check is what a cell of twice the area, relaxed again, would add to a line's initial-state part, going by the potential at that atom in our DFT code's HSE06. The values don't include it.", "mean_lines_of_the_clean_stack": [{"line": "Al 2p", "layer": "amorphous Al₂O₃", "inner_atoms": 27, "of_which_a_hole_counts_in_the_mean": 3, "shift_eV": "the zero", "Al 2p binding energy from the valence edge of 4H-SiC, eV": {"HSE06": 74.03, "r²SCAN": 74.46, "PBEsol": 74.61}, "standard_deviation_of_their_initial_state_shifts_in_PBEsol_eV": 0.41, "slope_of_the_layer's_initial_state_shifts_along_z_in_PBEsol_eV_per_nm": 0.51, "part of the line that is screening by the other layers, in the continuum model, eV": -0.1}, {"line": "O 1s", "layer": "amorphous Al₂O₃", "inner_atoms": 37, "of_which_a_hole_counts_in_the_mean": 3, "shift_eV": "the zero", "O 1s binding energy from the valence edge of 4H-SiC, eV": {"HSE06": 530.47, "r²SCAN": 530.97, "PBEsol": 531.19}, "standard_deviation_of_their_initial_state_shifts_in_PBEsol_eV": 0.49, "slope_of_the_layer's_initial_state_shifts_along_z_in_PBEsol_eV_per_nm": 0.51, "part of the line that is screening by the other layers, in the continuum model, eV": -0.11}], "the_same_atoms_in_the_clean_stack": [{"atom": "Al246", "place": "1.1 Å into the amorphous Al₂O₃ from interface 2", "bonds_angstrom": {"O206": 1.743, "O190": 1.75, "O198": 1.87, "C11": 1.942}, "iao_charge": 1.19, "Al 2p shift, eV": {"HSE06": -0.77, "r²SCAN": -0.76, "PBEsol": -0.71}, "parts_of_PBEsol's_shift_eV": {"initial_state": -0.25, "final_state": -0.46}}, {"atom": "O276", "place": "4.0 Å into the amorphous Al₂O₃ from interface 2", "bonds_angstrom": {"Al228": 1.801, "Al176": 1.862, "Al183": 1.998}, "bond_angles_degrees": [105, 116, 139], "iao_charge": -0.87, "O 1s shift, eV": {"HSE06": -0.09, "r²SCAN": -0.08, "PBEsol": -0.1}, "parts_of_PBEsol's_shift_eV": {"initial_state": 0.23, "final_state": -0.33}}, {"atom": "Al244", "place": "1.2 Å into the amorphous Al₂O₃ from interface 2", "bonds_angstrom": {"O259": 1.777, "O237": 1.783, "O206": 1.832, "C12": 1.988}, "iao_charge": 1.2, "Al 2p shift, eV": {"HSE06": -0.56, "r²SCAN": -0.57, "PBEsol": -0.53}, "parts_of_PBEsol's_shift_eV": {"initial_state": -0.07, "final_state": -0.46}}, {"atom": "O170", "place": "0.5 Å into the amorphous Al₂O₃ from interface 2", "bonds_angstrom": {"C7": 1.441, "Al207": 1.752}, "bond_angles_degrees": [141], "iao_charge": -0.65, "O 1s shift, eV": {"HSE06": -0.5, "r²SCAN": -0.5, "PBEsol": -0.41}, "parts_of_PBEsol's_shift_eV": {"initial_state": 0.4, "final_state": -0.81}}], "with_the_defect": [{"charge": "+2", "net_spin_moment_mu_B": 0, "Fermi levels at which our DFT code's HSE06 has it lowest of the charges that stayed at the defect, in eV over the valence edge of 4H-SiC where that layer comes nearest, in a gap of 3.13 eV": [0.0, 0.93], "place": "1.8 Å into the amorphous Al₂O₃ from interface 2", "new_bonds_angstrom": {"O170–Al244": 2.16, "O173–Al246": 1.78, "O198–Al214": 1.97, "Al270–O276": 1.88}, "broken_bonds_angstrom": {"O173–Al249": 2.42, "O198–Al246": 3.71, "O227–Al255": 2.87, "Al233–O252": 2.4, "O239–Al255": 2.71}, "atoms_with_a_hole": [{"atom": "Al246", "which": "2.9 Å from the defect's centre", "place": "0.4 Å into the amorphous Al₂O₃ from interface 2", "bonds_angstrom": {"O190": 1.74, "O173": 1.779, "C11": 1.9}, "bond_angles_degrees": [84, 116, 136], "iao_charge": 1.14, "Al 2p shift, eV": {"HSE06": 0.2, "r²SCAN": 0.14, "PBEsol": 0.09}, "parts_of_PBEsol's_shift_eV": {"initial_state": 0.9, "final_state": -0.81}, "change_eV": {"HSE06": 0.96, "r²SCAN": 0.9, "PBEsol": 0.79}, "parts_of_PBEsol's_change_eV": {"initial_state": 1.16, "final_state": -0.37}}, {"atom": "O276", "which": "4.7 Å from the defect's centre", "place": "4.0 Å into the amorphous Al₂O₃ from interface 2", "bonds_angstrom": {"Al228": 1.868, "Al270": 1.881, "Al176": 2.008, "Al183": 2.202}, "iao_charge": -0.85, "O 1s shift, eV": {"HSE06": 1.75, "r²SCAN": 1.72, "PBEsol": 1.6}, "parts_of_PBEsol's_shift_eV": {"initial_state": 2.05, "final_state": -0.45}, "change_eV": {"HSE06": 1.83, "r²SCAN": 1.8, "PBEsol": 1.7}, "parts_of_PBEsol's_change_eV": {"initial_state": 1.82, "final_state": -0.12}}, {"atom": "Al244", "which": "2.1 Å from the defect's centre", "place": "0.9 Å into the amorphous Al₂O₃ from interface 2", "bonds_angstrom": {"O237": 1.772, "O259": 1.795, "C12": 1.912, "O170": 2.165}, "iao_charge": 1.24, "Al 2p shift, eV": {"HSE06": 0.71, "r²SCAN": 0.58, "PBEsol": 0.5}, "parts_of_PBEsol's_shift_eV": {"initial_state": 1.24, "final_state": -0.74}, "change_eV": {"HSE06": 1.27, "r²SCAN": 1.15, "PBEsol": 1.03}, "parts_of_PBEsol's_change_eV": {"initial_state": 1.31, "final_state": -0.28}}, {"atom": "O170", "which": "2.1 Å from the defect's centre", "place": "0.6 Å into the amorphous Al₂O₃ from interface 2", "bonds_angstrom": {"C7": 1.493, "Al207": 1.754, "Al244": 2.165}, "bond_angles_degrees": [84, 122, 129], "iao_charge": -0.64, "O 1s shift, eV": {"HSE06": 0.93, "r²SCAN": 0.88, "PBEsol": 0.89}, "parts_of_PBEsol's_shift_eV": {"initial_state": 1.77, "final_state": -0.88}, "change_eV": {"HSE06": 1.42, "r²SCAN": 1.39, "PBEsol": 1.3}, "parts_of_PBEsol's_change_eV": {"initial_state": 1.37, "final_state": -0.07}}], "near_atoms_angstrom": {"O170": [-1.59, 0.44, 1.26], "Al244": [-0.03, 1.9, 0.88], "O282": [-2.18, 0.16, -1.31], "O190": [2.49, -0.46, -0.29], "O237": [-1.08, 2.36, -0.47], "Al246": [2.4, -0.63, 1.44], "Al207": [-2.52, 1.39, 0.11], "O259": [1.52, 2.44, 0.17], "Al270": [-2.0, -1.5, -1.58], "C11": [1.0, -0.83, 2.72], "O220": [-0.51, -1.62, -2.53], "Al224": [2.81, 1.35, -0.47], "O198": [0.25, -3.22, -0.13], "C7": [-1.96, 0.01, 2.64], "O192": [-0.03, 1.53, -2.98], "C12": [0.1, 2.13, 2.77], "Al195": [0.54, -2.94, -1.87], "O276": [-3.77, -1.6, -2.21]}, "PBEsol's initial-state changes of the near atoms' lines, with no hole, eV": {"O170 1s": 1.37, "Al244 2p": 1.31, "O282 1s": 1.03, "O190 1s": 1.12, "O237 1s": 0.76, "Al246 2p": 1.16, "Al207 2p": 0.87, "O259 1s": 0.87, "Al270 2p": 0.73, "C11 1s": 0.94, "O220 1s": 0.97, "Al224 2p": 1.01, "O198 1s": -0.24, "C7 1s": 0.98, "O192 1s": 0.51, "C12 1s": 0.44, "Al195 2p": 0.27}}, {"charge": "0", "net_spin_moment_mu_B": 0, "Fermi levels at which our DFT code's HSE06 has it lowest of the charges that stayed at the defect, in eV over the valence edge of 4H-SiC where that layer comes nearest, in a gap of 3.13 eV": [1.18, 2.42], "place": "1.8 Å into the amorphous Al₂O₃ from interface 2", "atoms_with_a_hole": [{"atom": "Al246", "which": "1.5 Å from the defect's centre", "place": "1.2 Å into the amorphous Al₂O₃ from interface 2", "bonds_angstrom": {"O190": 1.774, "O198": 1.943, "C11": 1.977, "Al270": 2.625}, "iao_charge": 0.74, "Al 2p shift, eV": {"HSE06": -1.36, "r²SCAN": -1.41, "PBEsol": -1.24}, "parts_of_PBEsol's_shift_eV": {"initial_state": -0.35, "final_state": -0.89}, "change_eV": {"HSE06": -0.59, "r²SCAN": -0.65, "PBEsol": -0.53}, "parts_of_PBEsol's_change_eV": {"initial_state": -0.09, "final_state": -0.44}, "size_check_eV": 0.0}, {"atom": "O276", "which": "4.8 Å from the defect's centre", "place": "4.0 Å into the amorphous Al₂O₃ from interface 2", "bonds_angstrom": {"Al228": 1.808, "Al176": 1.864, "Al183": 1.959}, "bond_angles_degrees": [106, 116, 138], "iao_charge": -0.87, "O 1s shift, eV": {"HSE06": 0.01, "r²SCAN": 0.01, "PBEsol": -0.01}, "parts_of_PBEsol's_shift_eV": {"initial_state": 0.31, "final_state": -0.32}, "change_eV": {"HSE06": 0.1, "r²SCAN": 0.1, "PBEsol": 0.09}, "parts_of_PBEsol's_change_eV": {"initial_state": 0.08, "final_state": 0.01}, "size_check_eV": -0.03}, {"atom": "Al244", "which": "1.9 Å from the defect's centre", "place": "1.1 Å into the amorphous Al₂O₃ from interface 2", "bonds_angstrom": {"O237": 1.774, "O259": 1.776, "C12": 1.967}, "bond_angles_degrees": [103, 104, 125], "iao_charge": 1.02, "Al 2p shift, eV": {"HSE06": -0.85, "r²SCAN": -0.95, "PBEsol": -0.86}, "parts_of_PBEsol's_shift_eV": {"initial_state": 0.14, "final_state": -1.0}, "change_eV": {"HSE06": -0.29, "r²SCAN": -0.38, "PBEsol": -0.33}, "parts_of_PBEsol's_change_eV": {"initial_state": 0.21, "final_state": -0.54}, "size_check_eV": 0.02}, {"atom": "O170", "which": "2.4 Å from the defect's centre", "place": "0.6 Å into the amorphous Al₂O₃ from interface 2", "bonds_angstrom": {"C7": 1.452, "Al207": 1.762}, "bond_angles_degrees": [138], "iao_charge": -0.65, "O 1s shift, eV": {"HSE06": -0.29, "r²SCAN": -0.3, "PBEsol": -0.2}, "parts_of_PBEsol's_shift_eV": {"initial_state": 0.76, "final_state": -0.96}, "change_eV": {"HSE06": 0.21, "r²SCAN": 0.2, "PBEsol": 0.21}, "parts_of_PBEsol's_change_eV": {"initial_state": 0.36, "final_state": -0.15}, "size_check_eV": 0.01}], "near_atoms_angstrom": {"Al246": [0.95, -0.99, 0.64], "Al270": [-1.28, -1.02, -0.74], "Al244": [0.04, 1.74, 0.68], "O170": [-2.04, 0.21, 1.26], "O190": [2.42, -0.45, -0.19], "O282": [-2.27, 0.25, -1.26], "O237": [-1.17, 2.42, -0.42], "O220": [-0.36, -1.41, -2.35], "O198": [0.67, -2.77, -0.08], "C11": [0.95, -0.95, 2.62], "O259": [1.54, 2.51, 0.12], "Al207": [-2.67, 1.44, 0.17], "Al224": [2.78, 1.32, -0.44], "C12": [0.07, 2.03, 2.63], "O236": [-2.36, -2.42, -0.25], "O192": [-0.16, 1.61, -2.98], "C7": [-2.06, -0.09, 2.68], "O276": [-4.03, -1.44, -2.17]}, "PBEsol's initial-state changes of the near atoms' lines, with no hole, eV": {"Al246 2p": -0.09, "Al270 2p": -0.15, "Al244 2p": 0.21, "O170 1s": 0.36, "O190 1s": 0.04, "O282 1s": 0.07, "O237 1s": 0.12, "O220 1s": -0.07, "O198 1s": -0.16, "C11 1s": -0.02, "O259 1s": 0.03, "Al207 2p": 0.13, "Al224 2p": 0.0, "C12 1s": 0.03, "O236 1s": -0.1, "O192 1s": -0.01, "C7 1s": 0.1}}, {"charge": "−1", "net_spin_moment_mu_B": 1, "hirshfeld_spins_in_dft's_HSE06": {"Al244": 0.2, "Al246": 0.26, "Al270": 0.13}, "Fermi levels at which our DFT code's HSE06 has it lowest of the charges that stayed at the defect, in eV over the valence edge of 4H-SiC where that layer comes nearest, in a gap of 3.13 eV": [2.43, 2.9], "place": "1.8 Å into the amorphous Al₂O₃ from interface 2", "new_bonds_angstrom": {"O198–Al214": 2.02, "Al244–Al246": 2.59, "Al246–Al270": 2.57}, "broken_bonds_angstrom": {"O198–Al246": 2.81}, "atoms_with_a_hole": [{"atom": "Al246", "which": "1.2 Å from the defect's centre", "place": "1.2 Å into the amorphous Al₂O₃ from interface 2", "bonds_angstrom": {"O190": 1.791, "C11": 1.993, "Al270": 2.566, "Al244": 2.591}, "iao_charge": 0.49, "Al 2p shift, eV": {"HSE06": -2.67, "r²SCAN": -2.75, "PBEsol": -2.45}, "parts_of_PBEsol's_shift_eV": {"initial_state": -1.38, "final_state": -1.07}, "change_eV": {"HSE06": -1.9, "r²SCAN": -1.99, "PBEsol": -1.75}, "parts_of_PBEsol's_change_eV": {"initial_state": -1.13, "final_state": -0.62}, "size_check_eV": 0.03}, {"atom": "O276", "which": "4.8 Å from the defect's centre", "place": "4.0 Å into the amorphous Al₂O₃ from interface 2", "bonds_angstrom": {"Al228": 1.804, "Al176": 1.877, "Al183": 1.951}, "bond_angles_degrees": [106, 115, 139], "iao_charge": -0.87, "O 1s shift, eV": {"HSE06": -0.28, "r²SCAN": -0.27, "PBEsol": -0.27}, "parts_of_PBEsol's_shift_eV": {"initial_state": 0.04, "final_state": -0.31}, "change_eV": {"HSE06": -0.2, "r²SCAN": -0.19, "PBEsol": -0.17}, "parts_of_PBEsol's_change_eV": {"initial_state": -0.19, "final_state": 0.02}, "size_check_eV": -0.09}, {"atom": "Al244", "which": "2.0 Å from the defect's centre", "place": "1.1 Å into the amorphous Al₂O₃ from interface 2", "bonds_angstrom": {"O259": 1.771, "O237": 1.793, "C12": 1.974, "Al246": 2.591}, "iao_charge": 0.9, "Al 2p shift, eV": {"HSE06": -2.05, "r²SCAN": -2.1, "PBEsol": -1.89}, "parts_of_PBEsol's_shift_eV": {"initial_state": -0.84, "final_state": -1.05}, "change_eV": {"HSE06": -1.49, "r²SCAN": -1.53, "PBEsol": -1.36}, "parts_of_PBEsol's_change_eV": {"initial_state": -0.77, "final_state": -0.59}, "size_check_eV": 0.04}, {"atom": "O170", "which": "2.4 Å from the defect's centre", "place": "0.5 Å into the amorphous Al₂O₃ from interface 2", "bonds_angstrom": {"C7": 1.442, "Al207": 1.749}, "bond_angles_degrees": [138], "iao_charge": -0.65, "O 1s shift, eV": {"HSE06": -0.83, "r²SCAN": -0.84, "PBEsol": -0.69}, "parts_of_PBEsol's_shift_eV": {"initial_state": 0.24, "final_state": -0.93}, "change_eV": {"HSE06": -0.34, "r²SCAN": -0.33, "PBEsol": -0.29}, "parts_of_PBEsol's_change_eV": {"initial_state": -0.16, "final_state": -0.13}, "size_check_eV": 0.02}], "near_atoms_angstrom": {"Al246": [0.84, -0.61, 0.67], "Al270": [-1.26, -1.1, -0.73], "Al244": [0.13, 1.88, 0.7], "O170": [-2.05, 0.18, 1.29], "O190": [2.4, -0.44, -0.18], "O282": [-2.23, 0.22, -1.24], "O237": [-1.15, 2.44, -0.41], "O220": [-0.44, -1.5, -2.41], "C11": [0.94, -0.89, 2.64], "Al207": [-2.62, 1.41, 0.18], "O259": [1.62, 2.63, 0.1], "Al224": [2.77, 1.34, -0.41], "O198": [0.3, -3.25, -0.15], "O192": [-0.15, 1.56, -2.97], "C12": [0.08, 2.1, 2.66], "C7": [-2.06, -0.07, 2.71], "O236": [-2.38, -2.47, -0.27], "O276": [-4.03, -1.46, -2.16]}, "PBEsol's initial-state changes of the near atoms' lines, with no hole, eV": {"Al246 2p": -1.13, "Al270 2p": -0.95, "Al244 2p": -0.77, "O170 1s": -0.16, "O190 1s": -0.47, "O282 1s": -0.31, "O237 1s": -0.25, "O220 1s": -0.58, "C11 1s": -0.43, "Al207 2p": -0.23, "O259 1s": -0.5, "Al224 2p": -0.33, "O198 1s": -0.93, "O192 1s": -0.33, "C12 1s": -0.42, "C7 1s": -0.3, "O236 1s": -0.7}}, {"charge": "−2", "net_spin_moment_mu_B": 0, "Fermi levels at which our DFT code's HSE06 has it lowest of the charges that stayed at the defect, in eV over the valence edge of 4H-SiC where that layer comes nearest, in a gap of 3.13 eV": [2.91, 3.13], "place": "1.8 Å into the amorphous Al₂O₃ from interface 2", "new_bonds_angstrom": {"O198–Al214": 1.95, "Al244–Al246": 2.49, "Al246–Al270": 2.52}, "broken_bonds_angstrom": {"O198–Al246": 3.0}, "atoms_with_a_hole": [{"atom": "Al246", "which": "1.2 Å from the defect's centre", "place": "1.2 Å into the amorphous Al₂O₃ from interface 2", "bonds_angstrom": {"O190": 1.823, "C11": 2.044, "Al244": 2.491, "Al270": 2.517}, "iao_charge": 0.28, "Al 2p shift, eV": {"HSE06": -4.14, "r²SCAN": -4.17, "PBEsol": -3.72}, "parts_of_PBEsol's_shift_eV": {"initial_state": -2.51, "final_state": -1.21}, "change_eV": {"HSE06": -3.37, "r²SCAN": -3.41, "PBEsol": -3.02}, "parts_of_PBEsol's_change_eV": {"initial_state": -2.26, "final_state": -0.76}, "size_check_eV": 0.06}, {"atom": "O276", "which": "4.8 Å from the defect's centre", "place": "4.0 Å into the amorphous Al₂O₃ from interface 2", "bonds_angstrom": {"Al228": 1.794, "Al176": 1.883, "Al183": 1.958}, "bond_angles_degrees": [105, 114, 140], "iao_charge": -0.88, "O 1s shift, eV": {"HSE06": -0.63, "r²SCAN": -0.61, "PBEsol": -0.59}, "parts_of_PBEsol's_shift_eV": {"initial_state": -0.28, "final_state": -0.31}, "change_eV": {"HSE06": -0.54, "r²SCAN": -0.53, "PBEsol": -0.49}, "parts_of_PBEsol's_change_eV": {"initial_state": -0.51, "final_state": 0.02}, "size_check_eV": -0.05}, {"atom": "Al244", "which": "2.0 Å from the defect's centre", "place": "1.1 Å into the amorphous Al₂O₃ from interface 2", "bonds_angstrom": {"O259": 1.781, "O237": 1.837, "C12": 2.002, "Al246": 2.491}, "iao_charge": 0.78, "Al 2p shift, eV": {"HSE06": -3.06, "r²SCAN": -3.06, "PBEsol": -2.76}, "parts_of_PBEsol's_shift_eV": {"initial_state": -1.81, "final_state": -0.95}, "change_eV": {"HSE06": -2.5, "r²SCAN": -2.49, "PBEsol": -2.23}, "parts_of_PBEsol's_change_eV": {"initial_state": -1.74, "final_state": -0.49}, "size_check_eV": 0.06}, {"atom": "O170", "which": "2.5 Å from the defect's centre", "place": "0.5 Å into the amorphous Al₂O₃ from interface 2", "bonds_angstrom": {"C7": 1.437, "Al207": 1.742}, "bond_angles_degrees": [139], "iao_charge": -0.65, "O 1s shift, eV": {"HSE06": -1.31, "r²SCAN": -1.29, "PBEsol": -1.12}, "parts_of_PBEsol's_shift_eV": {"initial_state": -0.21, "final_state": -0.91}, "change_eV": {"HSE06": -0.81, "r²SCAN": -0.79, "PBEsol": -0.71}, "parts_of_PBEsol's_change_eV": {"initial_state": -0.61, "final_state": -0.1}, "size_check_eV": 0.03}], "near_atoms_angstrom": {"Al246": [0.82, -0.54, 0.62], "Al270": [-1.24, -1.13, -0.7], "Al244": [0.22, 1.88, 0.69], "O170": [-2.08, 0.17, 1.3], "O190": [2.47, -0.49, -0.17], "O282": [-2.23, 0.18, -1.22], "O237": [-1.14, 2.44, -0.4], "C11": [0.93, -0.89, 2.63], "O220": [-0.47, -1.54, -2.48], "Al207": [-2.59, 1.4, 0.18], "Al224": [2.69, 1.31, -0.37], "O259": [1.66, 2.73, 0.09], "O192": [-0.15, 1.55, -2.99], "O198": [0.27, -3.38, -0.17], "C7": [-2.06, -0.06, 2.72], "C12": [0.07, 2.13, 2.67], "Al195": [0.56, -2.88, -1.87], "O276": [-4.03, -1.47, -2.17]}, "PBEsol's initial-state changes of the near atoms' lines, with no hole, eV": {"Al246 2p": -2.26, "Al270 2p": -1.72, "Al244 2p": -1.74, "O170 1s": -0.61, "O190 1s": -1.17, "O282 1s": -0.71, "O237 1s": -0.71, "C11 1s": -0.88, "O220 1s": -1.13, "Al207 2p": -0.62, "Al224 2p": -0.78, "O259 1s": -1.2, "O192 1s": -0.68, "O198 1s": -1.57, "C7 1s": -0.66, "C12 1s": -0.94, "Al195 2p": -1.0}}], "agreement_of_the_functionals_on_the_changes": {"margin": 0.1, "all methods": {"on_each_atom's_sign": {"agree": 15, "disagree": 0, "too_close_to_tell": 1}, "on_each_pair's_order": {"agree": 116, "disagree": 0, "too_close_to_tell": 4}}, "r²SCAN against HSE06": {"on_each_atom's_sign": {"agree": 15, "disagree": 0, "too_close_to_tell": 1}, "on_each_pair's_order": {"agree": 116, "disagree": 0, "too_close_to_tell": 4}, "mean_difference": -0.0319, "mean_absolute_difference_as_percent_of_the_mean_size": 3.5, "mean_absolute_difference_in_changes_between_atoms_as_percent_of_their_mean_size": 3.0}, "PBEsol against HSE06": {"on_each_atom's_sign": {"agree": 15, "disagree": 0, "too_close_to_tell": 1}, "on_each_pair's_order": {"agree": 117, "disagree": 0, "too_close_to_tell": 3}, "mean_difference": 0.03, "mean_absolute_difference_as_percent_of_the_mean_size": 10.7, "mean_absolute_difference_in_changes_between_atoms_as_percent_of_their_mean_size": 10.8}}, "median minutes for one hole on 32 CPUs, with each functional starting from the last one's orbitals": {"PBEsol": 2.7, "r²SCAN": 3.5, "HSE06": 18.2}, "run_times": ["single points of the ground state in VASP, in PBEsol, then r²SCAN, then HSE06, 5 runs (284 to 285 atoms): 1,320 to 3,175 s each on 32 vCPUs (AMD EPYC, Intel Xeon).", "single points with a core hole in VASP, in PBEsol, then r²SCAN, then HSE06, 26 runs (284 to 285 atoms): 1,080 to 3,654 s each on 32 vCPUs (AMD EPYC, Intel Xeon).", "single points with a core hole in VASP, in PBEsol, then r²SCAN, 3 runs (284 atoms): 419 to 472 s each on 32 vCPUs (AMD EPYC, Intel Xeon)."]}